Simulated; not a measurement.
{"formula": "La2GaSb4", "space_group": "P-4m2", "property": "Bader charges", "method": {"name": "r²SCAN+rVV10, with Bader's analysis of the density", "program": "our DFT code", "known_error": "In our tests on over 100 crystals, our DFT code's and VASP's mean charges of an element differed by 0.01 e in the median, and by about 0.3 e at most, in perchlorates, where our DFT code's match a calculation with all the electrons."}, "notes": ["Sites are numbered by element in the order of the structure's list, and are given only where an element's atoms differ by 0.05 e or more.", "A Bader charge is not an oxidation state: in a salt it's usually smaller, and in an alloy it also counts how the atoms share the space.", "Our own script averages the atoms' charges, and gives any maximum of the density on a bond between two like atoms of a non-metal or metalloid to those atoms.", "Electrons between the atoms, as in an electride, count as an atom's unless the density has a maximum there.", "The values leave out spin–orbit coupling."], "structure": {"cell": {"a": 4.408, "c": 10.461}, "sites": [["La", "2g", 0, 0.5, 0.2595], ["Ga", "1a", 0, 0, 0], ["Sb", "1c", 0.5, 0.5, 0.5], ["Sb", "1d", 0, 0, 0.5], ["Sb", "2g", 0, 0.5, 0.8486]], "relaxed_in": "r²SCAN+rVV10", "starting_structure": "a calculated one from the Alexandria database"}, "values": {"mean_charges_e": {"La": 1.49, "Ga": 0.09, "Sb": -0.77}, "charges_of_unlike_sites_e": {"Sb1": -0.62, "Sb2": -0.63, "Sb3": -0.92}, "mean_basin_volumes_Å3": {"La": 23.4, "Ga": 19.8, "Sb": 34.2}}, "ground_state": {"method": "r²SCAN+rVV10", "program": "our DFT code", "energy_above_hull_meV_per_atom": 33, "magnetic_order": "none"}, "run_times": {"this_property": ["Our DFT code, r²SCAN+rVV10 single point with Bader charges (7 atoms, 432 k-points): 27 s on 4 vCPUs (AMD EPYC)."]}}